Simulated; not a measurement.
{"formula": "Ca2Ir3CuSn4", "space_group": "P-4m2", "property": "optical response and colour of a metal", "method": {"name": "r²SCAN", "program": "dft", "known_error": "In our tests on 21 metals, its reflectance near 633 nm missed the measured one by 4 percentage points in the median, but by 19 to 28 in copper, TiN and AuAl₂, and in an earlier test by 38 in VN."}, "notes": ["The spectrum is that of independent particles, without local fields or spin–orbit coupling. The free electrons' damping isn't calculated, but taken as 0.1 eV. The transitions between bands are smeared by 0.1 eV, and their lifetimes, which would smooth peaks and dips, are left out.", "A reflectance is a flat surface's at normal incidence, and the colour is that of its mirror reflection in daylight. They and ε are means over polarisations. The film is free-standing and has that mean ε, and the sunlight is AM1.5G. The sphere is far smaller than the wavelength, and a value for a range is a mean over photon energy.", "The lowest plasmon is taken as the first energy at which ε₁ rises through zero with an ε₂ under 2, or under 5 if that zero is sharp. The strongest peak of energy loss can lie far higher. Over 8 eV ε₁ often grazes zero, so the plasmon can be many eV wide, and another zero could have counted. Its energy hasn't been tested against measurement."], "values": {"unscreened_plasma_energy_of_free_electrons_eV": 4.03, "least_unscreened_plasma_energy_over_polarisations_eV": 2.94, "polarisation_of_plasmon_and_onset": "across c", "lowest_plasmon_eV": 14.68, "interband_onset_eV": null, "reflectance_percent": {"450 nm": 44, "550 nm": 52, "633 nm": 60, "650 nm": 63}, "permittivity_at_633_nm": {"ε1": -6.8, "ε2": 9.3}, "interband_ε2": {"0.5 eV": 75, "0.75 eV": 63, "1 eV": 42, "1.25 eV": 29, "1.5 eV": 20, "2 eV": 9.2, "3 eV": 8.2, "5 eV": 6.8}, "plasmonic_quality_−ε1/ε2_at_633_nm": 0.72, "colour_CIELAB": {"L*": 78, "a*": 2, "b*": 8, "C*": 9}, "sunlight_absorbed_by_an_opaque_piece_percent": 36, "daylight_through_a_10_nm_film_percent": 40, "width_of_hyperbolic_range_eV": 0.0, "absorption_of_a_small_sphere_in_water_um2_per_um3": {"400 to 700 nm": 27, "700 to 1350 nm": 4.8}, "mean_interband_ε2_from_800_to_2500_nm": 43}, "structure": {"cell": {"a": 4.448, "c": 10.874}, "sites": [["Ca", "2g", 0, 0.5, 0.2465], ["Ir", "1a", 0, 0, 0], ["Ir", "2g", 0, 0.5, 0.6335], ["Cu", "1b", 0.5, 0.5, 0], ["Sn", "1c", 0.5, 0.5, 0.5], ["Sn", "1d", 0, 0, 0.5], ["Sn", "2g", 0, 0.5, 0.8721]], "relaxed_in": "r²SCAN", "starting_structure": "a calculated one from the Alexandria database"}, "ground_state": {"method": "r²SCAN", "program": "dft", "energy_above_hull_meV_per_atom": 87, "magnetic_order": "none"}, "notes_on_the_results": {"notes": ["The free electrons' plasma energy is 4.03 eV (4.5 across c and 2.9 along c). The plasmon is given for light polarised across c, where the crystal conducts best. That polarisation's ε₁ first rises through zero at 2.77 eV, but with an ε₂ of 8.7 that is too damped to count as a plasmon. The lowest zero that is sharp, or has little loss, is the plasmon at 14.68 eV.", "Up to 8 eV, the mean ε₂ of the transitions between bands has a local peak of 7.1 at 5.1 eV. For light polarised across c, the ε₂ of the transitions between bands is already over 1 at 0.3 eV, the lowest energy that is looked at, so no onset is given. A clear window, in which it stays under 1 just above the plasmon, is looked for only where the plasmon lies under 5 eV.", "At 633 nm, by axis, ε is −4.3 + 9.4i across c and −12 + 9.2i along c. Depending on the polarisation, it reflects 53% across c and 73% along c, a contrast of 19 points by the unrounded values.", "Between 0.5 and 5 eV, a small sphere of it in water absorbs with its most prominent peak at 3.68 eV, where its cross-section for each volume is 50 μm² per μm³ and ε is −0.36 + 5.8i for the polarisation that absorbs most. The sphere's plasmon needs ε₁ near −3.5 and a small ε₂.", "From 5.16 eV to 6.08 eV, ε₁ is negative for one polarisation and positive for another, and that is the widest of several such stretches. But to count as hyperbolic it has to be larger in size than ε₂ in both, and no such range is 0.05 eV wide. Within that stretch it comes nearest at 5.68 eV, where ε is 1.5 + 7.0i across c and −0.71 + 5.6i along c."]}, "run_times": {"this_property": ["r²SCAN single point with independent-particle optics (10 atoms, 294 k-points, 147-point k-mesh for the optics, 164 bands, k·p interpolation between the k-points): 2.1 min on 4 vCPUs (Intel Xeon)."]}}